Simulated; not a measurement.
{"formula": "InAlAs2", "space_group": "P-4m2", "property": "vacancy", "of": {"defect": "As vacancy", "charge": 0}, "method": {"name": "r²SCAN+rVV10 supercell, relaxed in a fixed cell", "program": "dft", "known_error": "In 25 pure metals the vacancy's energy was 0.3 eV from the measured one on average and up to 1.1 eV off, and five vacancies other than O's in compounds with a gap were 0.2 to 1.1 eV too low; no alloy or metallic compound was checked, and of magnetic compounds only two oxides, whose O vacancies were 0.3 and 0.9 eV too high."}, "notes": ["It is in a supercell of 64 atoms that repeats every 11.7 Å.", "In the compound the chemical potential of As is at most its element's, and wherever it is lower, the vacancy costs less by as much.", "Only the neutral defect was calculated, though in a crystal with a gap a charged one may cost less.", "The remaining notes are on the crystal's structure and ground state.", "The gap in r²SCAN+rVV10 is typically 20 to 30% too narrow, by our tests."], "caution": "The crystal's structure or ground state is in some doubt; see the notes after the results.", "structure": {"cell": {"a": 4.144, "c": 5.875}, "sites": [["In", "1a", 0, 0, 0], ["Al", "1c", 0.5, 0.5, 0.5], ["As", "2g", 0, 0.5, 0.2714]], "relaxed_in": "r²SCAN+rVV10", "starting_structure": "a calculated one, made by putting other elements into a structure from the Materials Project or the Crystallography Open Database and relaxing it with the learned potential PET-OMat"}, "values": {"formation_energy_with_its_atom_put_in_its_element_eV": 3.58, "the_same_with_no_atom_moved_eV": 4.23, "element_as": "grey As (space group R-3m)", "change_of_net_moment_muB": 1.0}, "ground_state": {"method": "r²SCAN+rVV10", "program": "dft", "energy_above_hull_meV_per_atom": 12, "magnetic_order": "none"}, "notes_on_the_results": {"notes": ["Relaxing moves the nearest atoms: 2 Al by 0.04 Å outwards on average; 2 In by 0.59 Å inwards on average. The only distance that shortens by 0.4 Å or more, to under 3.6 Å, is In–In, from 4.14 to 3.12 Å.", "The crystal's gap in r²SCAN+rVV10 is 1.24 eV, and the vacancy leaves 1.0 electrons in it, about 0.7 eV above the valence band. Its empty levels lie down to about 0.1 eV under the conduction band.", "The final run's finer k-points raised the vacancy's energy by 0.10 eV, which is included. A learned potential (PET-OMat) gave DFT its first guess, and found no other low minimum by pushing the atoms around this vacancy. From the undistorted crystal, DFT reached the same energy.", "The remaining notes are on the crystal's structure and ground state.", "Another structure of this formula, one from Alexandria in space group I-42d, lies 12 meV per atom below the crystal."]}, "run_times": {"this_property": ["The learned potential PET-OMat, relaxations of a supercell with a vacancy (63 atoms, 1 defect position): 45 s on 16 vCPUs (AMD EPYC).", "r²SCAN+rVV10 relaxation in a fixed cell, 5 runs (4 k-points): from 30 s (64 atoms, 4 steps) to 81 s (63 atoms, spin-polarised, 5 steps) on 16 vCPUs (AMD EPYC), summing to 4.7 min.", "r²SCAN+rVV10 single point, 6 runs (63 atoms, spin-polarised): from 38 s (4 k-points) to 2.4 min (3×3×3 k-mesh) on 16 vCPUs (AMD EPYC), summing to 6.1 min.", "r²SCAN+rVV10 single point, 2 runs (4 atoms): 8 s (64 k-points) and 8 s (432 k-points) on 4 vCPUs.", "Together these used 3.1 vCPU-hours.", "Its runs, timed or not, include those on the perfect crystal, but not any shared ones behind its element's energy."]}}